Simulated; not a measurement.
{"formula": "BaYAlS4", "space_group": "P2_1/m", "property": "orbital make-up of the electronic states", "method": {"name": "r²SCAN+rVV10, with Löwdin's projections of the states", "program": "our DFT code", "known_error": "In our tests on 61 crystals, our DFT code and VASP agreed within 0.05 eV on a centre and 1 point on a share nine times in ten, but another choice of orbitals often changes a share by 10 to 60% of itself, and typically moves a centre by 0.1 eV, or by 0.3 for an early metal's d and 0.7 for a metal's p."}, "notes": ["Our DFT code projects the states on free atoms' orbitals, made orthogonal by Löwdin's method, and our own script averages over energy, so counts and shares are approximate.", "A shell's centre is the mean energy of the middle 80% of its filled states, over all its element's atoms, and its marks are the means around their 10% and 90% points. Its count includes its share of the bonds, so a formally empty shell has one too.", "Energies are from the valence-band top, and states are counted down to −17 eV. A shell may have gaps between its marks, so its centre is a mean and needn't be a level. Weight in a distant band can pull a mark far out, and the centre too.", "The shares of the highest filled and the lowest empty state are means over any states that are degenerate with them. Those within 0.3 eV can differ, since a flatter band nearby can outweigh that state.", "The rest of the states lies in shells that aren't named, such as most elements' outer s, or in no orbital, as between the atoms. Most metals' empty p shells aren't projected on, so their neighbours' counts and shares take in part of that weight.", "The empty d shell of Ba is projected on for the shares, and not for the counts.", "The d shells of Ba and Y are wide enough to take in part of the neighbours' states, so their weight in the filled states can be too high.", "These states are calculated without spin–orbit coupling, which would split Ba 5p.", "The remaining notes are on the crystal's structure and ground state.", "The gap in r²SCAN+rVV10 is typically 20 to 30% too narrow, by our tests."], "structure": {"cell": {"a": 6.477, "b": 6.628, "c": 8.39, "beta": 107.9}, "sites": [["Ba", "2e", 0.2446, 0.25, 0.4375], ["Y", "2e", 0.2776, 0.25, 0.9478], ["Al", "2e", 0.7309, 0.25, 0.824], ["S", "2e", 0.9249, 0.25, 0.6473], ["S", "2e", 0.9456, 0.25, 0.0841], ["S", "4f", 0.4935, 0.505, 0.7812]], "relaxed_in": "r²SCAN+rVV10", "starting_structure": "a calculated one from the Alexandria database"}, "values": {"filled_shells": {"Ba 5p": {"electrons_per_atom": 6.0, "centre_eV": -12.38, "lower_mark_eV": -13.1, "upper_mark_eV": -11.4}, "Y 4d": {"electrons_per_atom": 1.7, "centre_eV": null, "lower_mark_eV": null, "upper_mark_eV": -1.1}, "Al 3p": {"electrons_per_atom": 1.7, "centre_eV": null, "lower_mark_eV": null, "upper_mark_eV": -2.3}, "S 3p": {"electrons_per_atom": 4.9, "centre_eV": -2.11, "lower_mark_eV": -4.0, "upper_mark_eV": -0.9}}, "shares_within_0.3_eV_of_the_valence_band_top_percent": {"S 3p": 96, "Y 4d": 1, "Ba 5d": 1, "the rest": 2}, "shares_within_0.3_eV_of_the_conduction_band_bottom_percent": {"Y 4d": 52, "Ba 5d": 26, "S 3p": 8, "Al 3p": 3, "the rest": 12}, "shares_of_the_highest_filled_state_percent": {"S 3p": 97, "Y 4d": 2, "the rest": 2}, "shares_of_the_lowest_empty_state_percent": {"Y 4d": 51, "Ba 5d": 28, "S 3p": 6, "Al 3p": 2, "the rest": 12}}, "ground_state": {"method": "r²SCAN+rVV10", "program": "our DFT code", "energy_above_hull_meV_per_atom": 51, "magnetic_order": "none"}, "notes_on_the_results": {"notes": ["Part of Y 4d lies far down, among the s bands, which pull its lower mark down to −11.8 eV, and can pull its centre too, which comes out at −3.40 eV, so neither is given as a value.", "Part of Al 3p lies far down, among the s bands, which pull its lower mark down to −12.6 eV, and can pull its centre too, which comes out at −6.71 eV, so neither is given as a value.", "The highest energy at which Ba 5p holds most of the states is −12.23 eV, with no empty range between that and the next filled states."]}, "run_times": {"this_property": ["Our DFT code, r²SCAN+rVV10 single point with density of states, 2 runs (14 atoms, 4×4×4 k-mesh, 567-point k-mesh for the density of states): 35 to 43 s each on 16 vCPUs (AMD EPYC).", "Of these, the runs added for the analysis of the shells (methods run: r²SCAN+rVV10) used 9.3 vCPU-minutes.", "Of these, the runs added for the analysis of the band edges (methods run: r²SCAN+rVV10) used 11 vCPU-minutes.", "A calculation may also rest on runs that weren't added for it."]}}